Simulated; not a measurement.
{"formula": "Cs4LiPu3O12", "space_group": "I4/m", "property": "orbital make-up of the electronic states", "method": {"name": "r²SCAN+U (U = 1 eV on Pu), with Löwdin's projections of the states", "program": "dft", "known_error": "We haven't tested it with a U on an f shell, and without a U another choice of orbitals often changes a share by 10 to 60% of itself, and typically moves a centre by 0.1 eV, or by 0.3 for an early metal's d and 0.7 for a metal's p."}, "notes": ["The DFT code projects the states on free atoms' orbitals, made orthogonal by Löwdin's method, and our own script averages over energy, so counts and shares are approximate.", "A shell's centre is the mean energy of the middle 80% of its filled states, over all its element's atoms, and its marks are the means around their 10% and 90% points. Its count includes its share of the bonds, so a formally empty shell has one too.", "What a shell has below the lowest energy that is counted, as in the 2s bands of N, O and F, is left out, so its count can be short.", "Energies are from the valence-band top, and states are counted down to −12 eV, or −17 for Cs 5p. A shell may have gaps between its marks, so its centre is a mean and needn't be a level. Weight in a distant band can pull a mark far out, and the centre too.", "The U lowers the filled states of the shell that it acts on and raises the empty ones, so these figures depend on its size.", "In reality the 5f states of Pu are much changed by spin–orbit coupling and by correlation, which are left out, so their figures are only a rough guide.", "The shares of the highest filled and the lowest empty state are means over any states that are degenerate with them. Those within 0.3 eV can differ, since a flatter band nearby can outweigh that state.", "The rest of the states lies in shells that aren't named, such as most elements' outer s, or in no orbital, as between the atoms. Most metals' empty p shells aren't projected on, so their neighbours' counts and shares take in part of that weight.", "The empty d shell of Cs isn't projected on, so the other atoms' shares take in part of that weight.", "The d shell of Pu is wide enough to take in part of the neighbours' states, so its weight in the filled states can be too high.", "These states are calculated without spin–orbit coupling, which would split Cs 5p.", "The remaining notes are on the crystal's structure and ground state.", "With spin–orbit coupling a gap in r²SCAN+U is usually too narrow, so it needn't be nearer the real one than the gap without.", "r²SCAN+U can choose the wrong magnetic order, or give one to a crystal that really has none.", "With a U, an order of the f orbitals can distort a crystal far more than it really does."], "caution": "The crystal's structure or ground state is in some doubt; see the notes after the results.", "values": {"filled_shells": {"Cs 5p": {"electrons_per_atom": 5.9, "centre_eV": -6.36, "lower_mark_eV": -6.8, "upper_mark_eV": -4.1}, "Pu 6d": {"electrons_per_atom": 1.6, "centre_eV": -3.57, "lower_mark_eV": -6.7, "upper_mark_eV": -1.7}, "Pu 5f": {"electrons_per_atom": 4.8, "centre_eV": -2.05, "lower_mark_eV": -3.2, "upper_mark_eV": -0.6}, "O 2p": {"electrons_per_atom": 4.6, "centre_eV": -2.29, "lower_mark_eV": -4.1, "upper_mark_eV": -0.5}}, "shares_within_0.3_eV_of_the_valence_band_top_percent": {"O 2p": 62, "Pu 5f": 32, "Pu 6d": 1, "the rest": 5}, "shares_within_0.3_eV_of_the_conduction_band_bottom_percent": {"Pu 5f": 81, "O 2p": 15, "Pu 6d": 1, "the rest": 3}, "shares_of_the_highest_filled_state_percent": {"O 2p": 60, "Pu 5f": 36, "Pu 6d": 2, "the rest": 3}, "shares_of_the_lowest_empty_state_percent": {"Pu 5f": 96, "O 2p": 2, "the rest": 2}, "other_spins_edge_below_the_valence_band_top_eV": 0.25, "other_spins_edge_above_the_conduction_band_bottom_eV": 0.43, "top_and_bottom_have_opposite_spins": false}, "structure": {"cell": {"a": 8.834, "c": 8.754}, "sites": [["Cs", "8f", 0.25, 0.25, 0.25], ["Li", "2a", 0, 0, 0], ["Pu", "2b", 0, 0, 0.5], ["Pu", "4c", 0, 0.5, 0], ["O", "4d", 0, 0.5, 0.25], ["O", "4e", 0, 0, 0.2856], ["O", "8h", 0.0019, 0.292, 0], ["O", "8h", 0.261, 0.4996, 0]], "relaxed_in": "r²SCAN+U (U = 1 eV on Pu)", "starting_structure": "a calculated one from the Alexandria database"}, "ground_state": {"method": "r²SCAN+U", "program": "dft", "energy_above_hull_meV_per_atom": 53, "magnetic_order": "ferromagnetic"}, "notes_on_the_results": {"notes": ["The highest energy at which Cs 5p holds most of the states is −6.00 eV, and the next band begins 1.55 eV above that.", "The remaining notes are on the crystal's structure and ground state.", "The crystal's structure is within 0.1 Å of space group I4/mmm.", "The crystal's relaxation began in space group Im-3m with 20 atoms in the primitive cell, and didn't keep that symmetry.", "The ground state's moments on plutonium are the spins alone, without the orbital moments that spin–orbit coupling brings. The real moments on plutonium, and their order, may be quite different, or they may vanish.", "The electrons with a U may settle in several states, and this is the lowest that a search found in this cell."]}, "run_times": {"this_property": ["r²SCAN+U single point with density of states (20 atoms, 4×4×4 k-mesh, 9×9×9 k-mesh for the density of states, spin-polarised): 90 s on 16 vCPUs (Intel Xeon)."]}}